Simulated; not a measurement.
{"formula": "Sm2AlGe3", "space_group": "Pnma", "property": "Bader charges", "method": {"name": "r²SCAN, with Bader's analysis of the density", "program": "our DFT code", "known_error": "In our tests on ten compounds of lanthanides with 4f in the core, our DFT code's charge on the lanthanide was 0.03 to 0.08 e higher than VASP's, and no other element's differed by more."}, "notes": ["Sites are numbered by element in the order of the structure's list, and are given only where an element's atoms differ by 0.05 e or more.", "A Bader charge is not an oxidation state: in a salt it's usually smaller, and in an alloy it also counts how the atoms share the space.", "Our own script averages the atoms' charges, and gives any maximum of the density on a bond between two like atoms of a non-metal or metalloid to those atoms.", "Electrons between the atoms, as in an electride, count as an atom's unless the density has a maximum there.", "The remaining notes are on the crystal's structure and ground state.", "Sm is calculated as trivalent, with its 4f electrons held in the core, so their moment and levels are left out. Its PAW file is pslibrary's, regenerated with an added f projector that was set by agreement with VASP."], "structure": {"cell": {"a": 6.85, "b": 4.29, "c": 17.998}, "sites": [["Sm", "4c", 0.1687, 0.25, 0.0855], ["Sm", "4c", 0.1799, 0.25, 0.2972], ["Al", "4c", 0.4509, 0.25, 0.9379], ["Ge", "4c", 0.0163, 0.25, 0.8201], ["Ge", "4c", 0.1358, 0.25, 0.6865], ["Ge", "4c", 0.2405, 0.25, 0.4658]], "relaxed_in": "r²SCAN", "starting_structure": "a calculated one from the Materials Project"}, "values": {"mean_charges_e": {"Sm": 1.46, "Al": 1.48, "Ge": -1.46}, "charges_of_unlike_sites_e": {"Ge1": -0.93, "Ge2": -1.38, "Ge3": -2.08}, "mean_basin_volumes_Å3": {"Sm": 19.6, "Al": 10.3, "Ge": 27.6}}, "ground_state": {"method": "r²SCAN", "program": "our DFT code", "energy_above_hull_meV_per_atom": 5, "magnetic_order_without_4f_moments": "none"}, "run_times": {"this_property": ["Our DFT code, r²SCAN single point with Bader charges (24 atoms, 160 k-points): 21 s on 16 vCPUs (AMD EPYC)."]}}